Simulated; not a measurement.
{"material": "amorphous Sb₅₂Te₄₈", "family": "infrared chalcogenide glasses", "design": {"base": "Sb", "second": "Te", "second_percent": 48, "third": null, "third_percent": 0, "fourth": null, "fourth_percent": 0}, "nominal_atomic_percent": {"Sb": 52.0, "Te": 48.0}, "method": "One cell of this glass, which learned potentials quenched from the melt and DFT then relaxed. One cell's values scatter about the glass's. The melts were cooled under a load, which was chosen to bring six trial glasses near their measured densities. So fast a quench leaves more disorder than a real glass has, and the composition may really crystallise or unmix. VASP then calculated the cells in r²SCAN+rVV10 at one k-point, without spin. A cell counts as relaxed if no force is over 0.15 eV/Å. A learned potential proposes how the ions follow a strain or a field, and directions in which it slides are pinned. That can leave one cell's modulus a fifth too high. The moduli are Voigt's averages, an upper bound. Neighbours are counted within 0.4 Å of the sum of their covalent radii but not across four-membered rings, and their means are over the atoms. The mean bond length averages each kind of bond's median. The formation energy is from the elements' crystals and molecules, whose runs had their own cutoff and k-meshes, with no correction. The electrons' responses are plain r²SCAN's. The spectrum is of independent electrons on a finer mesh, with the empty bands raised by HSE06's shift. Tauc's line is fitted where α is 100,000 to 400,000 per cm. The index is at 1550 nm, from that spectrum alone. The index leaves out the defects' absorption, below the Tauc gap or under 0.25 eV in r²SCAN. A nearly gapless cell's index can be a fifth from the others'.", "check_against_measurements": {"summary": "Against measurements on chalcogenide films and glasses, this method's mean error, and its root-mean-square error in a change, were: density 3% low and 4% (32 cases, and 1 with no value); Young's modulus 14% low and 20% (32 cases); index 7% high and 11% (18 cases); dielectric constant κ 4% high and 24% (8 cases, and 2 with no value); Tauc gap 22% low and 29% (27 cases). Over amorphous materials of all sorts, they were 1% high and 2% for 50 bond lengths, and 1% high and 13% for 53 coordination numbers. Between like materials the Tauc gap did no better than predicting no change. There were too few cases to judge dielectric constant κ. No formation energy or thermal conductivity was compared.", "properties": {"density": {"bar": "met", "least_change_taken_as_resolved": "10%"}, "Young's modulus": {"bar": "missed, with an error in a change of 20%, against a bar of 13% and 44% for predicting no change", "least_change_taken_as_resolved": "22%"}, "refractive index": {"bar": "missed, with an error in a change of 11%, against a bar of 3.5% and 22% for predicting no change", "least_change_taken_as_resolved": "13%"}, "mean bond length": {"bar": "missed, with an error in a change of 2.7% among films, against a bar of 2% and 22% for predicting no change", "least_change_taken_as_resolved": "4%"}, "mean coordination number": {"bar": "missed, with an error in a change of 13% (15% among films), against a bar of 10% and 69% for predicting no change", "least_change_taken_as_resolved": "17%"}}, "failed": {"Tauc gap, between like materials": "an error in a change of 29%, against a bar of 9% and 24% for predicting no change"}}, "atoms_in_the_cell": {"Sb": 52, "Te": 48}, "density_g_per_cm3": 6.108, "youngs_modulus_gpa": 24.257, "mean_coordination": 2.84, "mean_bond_length_angstrom": 2.916, "formation_energy_ev_per_atom": 0.034, "refractive_index": 5.77, "bulk_modulus_gpa": 21.204, "shear_modulus_gpa": 9.263, "hse06_gap_between_levels_at_gamma_ev": 0.279, "failures": ["It gave no response to a field. Its gap in r²SCAN is under 0.25 eV, which is too narrow for a finite field."], "structure_from_the_learned_potential": {"cubic_cell_side_angstrom": 14.937, "positions_angstrom": {"Sb": [[1.462, 8.491, 0.724], [11.058, 7.42, 13.082], [1.954, 7.0, 4.825], [3.946, 8.663, 2.247], [12.306, 8.162, 10.536], [11.46, 2.819, 6.444], [13.86, 13.152, 10.615], [0.193, 13.717, 3.802], [8.485, 12.927, 3.659], [6.615, 0.514, 14.866], [5.372, 4.538, 13.332], [9.078, 14.91, 1.428], [4.499, 5.51, 8.845], [8.327, 4.811, 1.758], [14.312, 10.122, 4.88], [14.417, 3.054, 3.062], [3.618, 11.187, 4.261], [2.904, 1.621, 10.283], [9.15, 9.646, 12.824], [10.603, 4.83, 8.763], [9.315, 9.294, 9.15], [0.001, 9.116, 11.375], [5.349, 4.719, 4.389], [4.001, 0.42, 3.386], [4.888, 10.332, 8.328], [3.19, 2.976, 14.444], [11.101, 1.567, 3.864], [8.841, 7.644, 1.122], [9.522, 10.088, 4.982], [6.105, 11.205, 5.825], [10.903, 2.242, 14.831], [10.002, 2.526, 10.413], [2.191, 5.267, 0.996], [13.922, 2.077, 9.046], [12.799, 4.937, 4.752], [5.355, 12.934, 11.613], [12.291, 12.107, 14.273], [3.865, 7.85, 10.528], [7.372, 5.636, 8.344], [14.716, 6.048, 6.662], [13.067, 8.496, 6.937], [11.857, 8.081, 2.179], [11.916, 3.645, 12.375], [2.526, 2.161, 6.216], [9.477, 13.419, 11.304], [8.668, 14.556, 7.412], [5.719, 10.186, 0.446], [1.315, 4.241, 12.348], [4.528, 0.011, 8.322], [13.598, 1.371, 0.571], [2.684, 12.988, 0.014], [6.481, 14.047, 5.465]], "Te": [[4.623, 6.989, 5.949], [14.3, 1.188, 5.171], [11.156, 4.585, 1.677], [14.158, 1.95, 11.892], [9.676, 10.922, 0.356], [5.362, 2.504, 1.698], [12.669, 13.961, 1.814], [11.342, 14.616, 13.053], [7.623, 12.847, 13.44], [1.296, 7.374, 9.521], [7.551, 8.22, 7.199], [8.672, 5.882, 10.876], [2.015, 9.62, 6.18], [0.709, 14.766, 8.88], [0.165, 12.47, 13.071], [3.812, 10.736, 13.271], [8.554, 2.402, 6.945], [2.239, 3.948, 3.817], [7.399, 8.99, 3.086], [1.709, 0.535, 1.684], [5.28, 2.722, 6.714], [6.9, 7.973, 13.906], [6.838, 0.086, 9.941], [14.833, 10.895, 9.189], [6.968, 10.579, 10.276], [0.987, 11.204, 1.717], [7.825, 2.611, 13.466], [13.152, 5.482, 9.813], [11.726, 10.736, 3.215], [8.319, 1.873, 3.345], [10.656, 13.991, 5.173], [1.61, 3.691, 8.436], [3.162, 6.608, 13.042], [8.181, 5.371, 4.528], [11.432, 11.211, 11.462], [10.973, 7.441, 5.306], [5.041, 6.122, 1.701], [10.631, 11.213, 7.61], [11.424, 0.395, 9.103], [3.905, 0.156, 12.857], [2.615, 13.559, 5.501], [12.959, 8.916, 14.536], [13.856, 12.523, 6.227], [5.298, 3.444, 10.723], [14.555, 4.879, 14.491], [3.253, 12.478, 9.346], [14.635, 7.299, 2.75], [5.065, 13.043, 1.944]]}}, "structure_relaxed_by_dft": {"cubic_cell_side_angstrom": 15.017, "positions_angstrom": {"Sb": [[1.422, 8.466, 0.617], [11.083, 7.517, 13.218], [1.933, 7.124, 5.025], [3.863, 8.65, 2.194], [12.39, 8.194, 10.693], [11.561, 2.949, 6.419], [13.934, 13.313, 10.634], [0.287, 13.706, 3.889], [8.644, 12.987, 3.666], [6.632, 0.405, 14.958], [5.434, 4.496, 13.44], [9.147, 0.022, 1.431], [4.479, 5.556, 9.011], [8.259, 4.979, 1.679], [14.367, 10.221, 5.03], [14.444, 2.927, 3.103], [3.545, 11.24, 4.386], [2.859, 1.491, 10.471], [9.302, 9.835, 12.902], [10.659, 4.948, 8.882], [9.401, 9.27, 9.076], [15.003, 9.234, 11.581], [5.304, 4.687, 4.426], [4.027, 0.308, 3.362], [5.043, 10.273, 8.324], [3.17, 2.946, 14.476], [11.098, 1.648, 3.847], [8.909, 7.764, 1.083], [9.528, 10.251, 4.898], [6.118, 11.236, 5.792], [10.976, 2.299, 14.887], [10.093, 2.569, 10.437], [2.136, 5.2, 0.945], [14.076, 2.116, 8.975], [12.825, 5.041, 4.732], [5.413, 12.92, 11.638], [12.584, 12.331, 14.363], [3.953, 7.943, 10.708], [7.321, 5.634, 8.44], [14.703, 6.072, 6.74], [13.064, 8.499, 6.987], [12.036, 8.159, 2.209], [11.989, 3.716, 12.424], [2.568, 2.274, 6.271], [9.599, 13.49, 11.397], [8.783, 14.645, 7.416], [5.665, 10.174, 0.399], [1.233, 4.401, 12.437], [4.494, 14.951, 8.477], [13.717, 1.506, 0.504], [2.65, 12.835, 14.944], [6.588, 14.057, 5.396]], "Te": [[4.668, 6.987, 5.999], [14.266, 1.029, 5.16], [11.059, 4.527, 1.756], [14.239, 2.032, 11.897], [9.968, 11.037, 0.368], [5.277, 2.432, 1.635], [12.862, 14.108, 1.732], [11.394, 14.726, 13.183], [7.654, 12.86, 13.503], [1.345, 7.488, 9.783], [7.596, 8.16, 7.174], [8.747, 5.985, 10.904], [2.015, 9.66, 6.403], [0.708, 14.83, 8.856], [0.233, 13.366, 13.139], [3.765, 10.685, 13.211], [8.632, 2.43, 6.962], [2.163, 3.943, 3.951], [7.346, 9.111, 2.962], [1.729, 0.306, 1.689], [5.347, 2.604, 6.647], [7.002, 8.053, 13.955], [6.849, 0.026, 9.968], [14.816, 10.968, 9.311], [7.157, 10.609, 10.289], [0.96, 11.131, 1.606], [7.896, 2.523, 13.597], [13.234, 5.553, 10.009], [11.905, 10.825, 3.255], [8.313, 1.877, 3.337], [10.754, 14.122, 5.197], [1.637, 3.673, 8.6], [3.238, 6.62, 13.197], [8.108, 5.416, 4.449], [11.52, 11.341, 11.463], [11.039, 7.51, 5.219], [4.97, 6.115, 1.726], [10.585, 11.257, 7.493], [11.476, 0.394, 9.14], [3.976, 0.052, 12.909], [2.67, 13.641, 5.604], [13.077, 9.003, 14.592], [14.001, 12.554, 6.465], [5.262, 3.414, 10.818], [14.523, 5.019, 14.547], [3.281, 12.396, 9.35], [14.739, 7.366, 2.76], [5.108, 12.998, 2.012]]}}, "run_times": ["melt and quench on a learned NEP in LAMMPS, and an anneal on PET-MAD-S 1.6, 6 runs (100 atoms): 1,256 to 1,446 s each on 4 vCPUs (AMD EPYC, Intel Xeon).", "r²SCAN+rVV10 relaxation in VASP, 6 runs (100 atoms): 564 to 2,277 s each on 16 vCPUs (AMD EPYC, Intel Xeon).", "r²SCAN response to a field in VASP, with no result, 3 runs: 102 to 160 s each on 16 vCPUs (AMD EPYC).", "r²SCAN+rVV10 elastic constants in VASP, 5 runs (100 atoms): 1,213 to 2,089 s each on 16 vCPUs (AMD EPYC, Intel Xeon).", "HSE06 levels in VASP, 4 runs (100 atoms): 169 to 195 s each on 16 vCPUs (AMD EPYC, Intel Xeon).", "r²SCAN optical spectrum in VASP, 4 runs (100 atoms): 436 to 1,262 s each on 16 vCPUs (AMD EPYC, Intel Xeon).", "r²SCAN response to a field in VASP (100 atoms): 10,196 s on 16 vCPUs (AMD EPYC).", "r²SCAN+rVV10 elastic constants in VASP, with no result: 1,994 s on 16 vCPUs (AMD EPYC)."]}